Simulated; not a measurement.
{"formula": "Y5Ni2Al3", "space_group": "Cmcm", "property": "electric field gradients and quadrupole couplings", "method": {"name": "r²SCAN", "program": "our DFT code", "known_error": "In our tests on 74 crystals, 83 quadrupole couplings of various elements lay typically 10% from the measured ones, and within 25% four times in five, though small ones can be far off."}, "notes": ["The gradients are for atoms at rest. Vzz is the tensor's principal value of largest size. A coupling is the size of eQVzz/h, for the isotope's tabulated quadrupole moment Q (Stone, IAEA, INDC(NDS)-0833, 2021). A site's number counts its element's sites in the structure's order.", "The gradient at Ni is less sure than the known error says. In our repeats of gradients over 0.3 × 10²¹ V/m² that passed our other checks, our DFT code's and VASP's sizes differed by over a quarter at 17 of 48 sites of Ni and 12 of 44 of Ir, against 4% of all others."], "caution": "Some of these results are doubtful; see the notes after them.", "structure": {"cell": {"a": 13.583, "b": 6.643, "c": 10.11}, "sites": [["Y", "4c", 0, 0.1141, 0.25], ["Y", "8e", 0.3765, 0, 0], ["Y", "8g", 0.2199, 0.7714, 0.25], ["Ni", "8f", 0, 0.1743, 0.5583], ["Al", "4c", 0, 0.6115, 0.25], ["Al", "8e", 0.1506, 0, 0]], "relaxed_in": "r²SCAN", "starting_structure": "a guess, made by putting other elements into another crystal's structure, and relaxing or resizing it with learned potentials"}, "values": {"sites": {"Y1": {"Vzz_1e21_V_per_m2": -6.36, "asymmetry": 0.65}, "Y2": {"Vzz_1e21_V_per_m2": 4.99, "asymmetry": 0.46}, "Y3": {"Vzz_1e21_V_per_m2": -3.37, "asymmetry": 0.84}, "Ni": {"Vzz_1e21_V_per_m2": 6.08, "asymmetry": 0.16, "isotope": "61Ni", "quadrupole_coupling_size_MHz": 23.8, "highest_NQR_line_MHz": 12.0}, "Al1": {"Vzz_1e21_V_per_m2": -2.68, "asymmetry": 0.16, "Vzz_axis": "along c", "isotope": "27Al", "quadrupole_coupling_size_MHz": 9.49, "highest_NQR_line_MHz": 2.83}, "Al2": {"Vzz_1e21_V_per_m2": 1.91, "asymmetry": 0.73, "Vzz_axis": "at 80° to its shortest bond (to Ni)", "isotope": "27Al", "quadrupole_coupling_size_MHz": 6.77, "highest_NQR_line_MHz": 1.87}}}, "ground_state": {"method": "r²SCAN", "program": "our DFT code", "energy_above_hull_meV_per_atom": 21, "magnetic_order": "none"}, "notes_on_the_results": {"notes": ["By Löwdin's projections, Al1's p orbital along the axis of Vzz holds 0.92 electrons, and the two across it 0.86 each on average; Al2's p orbital along the axis of Vzz holds 0.89 electrons, and the two across it 0.90 each on average. These counts move charge from anions to cations, so they compare only between sites with like neighbours, and to about 0.03 electron. In our tests an imbalance of under 0.2 electron followed the gradient poorly.", "At Y1, Y2, Y3 and Ni, a coarser mesh of k-points may change the gradient by up to a quarter, or by 0.04 × 10²¹ V/m² where it is small.", "Where the asymmetry is near 1, Vzz's sign and axis say little."]}, "run_times": {"this_property": ["Our DFT code, r²SCAN single point with electric field gradients, 2 runs (20 atoms): 18 s (192 k-points) and 35 s (480 k-points) on 16 vCPUs (AMD EPYC).", "Our DFT code, r²SCAN single point (20 atoms, 192 k-points): 23 s on 16 vCPUs (AMD EPYC).", "Together these used 20 vCPU-minutes."]}}